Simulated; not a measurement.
{"material": "amorphous Zr₅₉Y₃₁Ta₁₀ oxide", "nominal_atomic_percent": {"O": 65.46, "Ta": 3.45, "Y": 10.71, "Zr": 20.38}, "how_its_cells_were_made": "The learned potential PET-MAD-S 1.6 cooled 6 melts of about 99 atoms (starting temperature 3900 to 4400 K) at 90 to 290 K/ps, with its pressure corrected to DFT's, to 45% of their starting temperature, and then to 300 K in a few ps. VASP, in r²SCAN+rVV10 without spin, then relaxed each glass's atoms and volume at 0 K. Springs kept the hot anions from pairing. So fast a quench leaves more disorder than a real glass has, and the composition may really crystallise or unmix.", "cell": "Number 6 of 6. One cell's values scatter about the glass's.", "atoms_in_the_cell": {"O": 64, "Ta": 3, "Y": 11, "Zr": 20}, "structure": {"method": "A learned potential's quench, last relaxed in r²SCAN+rVV10 by our DFT code.", "cubic_cell_side_angstrom": 10.915, "positions_angstrom": {"O": [[1.77, 0.45, 3.53], [6.77, 9.67, 10.22], [0.58, 1.59, 5.8], [6.06, 9.1, 7.37], [9.65, 6.0, 9.36], [2.26, 7.81, 8.44], [3.61, 2.84, 1.0], [10.02, 10.55, 4.44], [1.18, 4.49, 7.92], [6.64, 0.54, 8.25], [2.85, 5.03, 3.0], [1.07, 2.67, 2.74], [4.02, 10.83, 1.93], [7.28, 7.17, 9.2], [8.7, 6.56, 1.13], [3.15, 2.13, 9.16], [5.96, 1.72, 10.83], [6.44, 3.02, 2.6], [4.19, 7.66, 6.52], [0.59, 8.96, 6.39], [1.09, 7.69, 0.14], [6.5, 3.01, 5.27], [8.23, 1.55, 3.99], [10.11, 3.4, 4.55], [0.97, 10.25, 9.31], [5.33, 5.86, 2.78], [8.93, 8.24, 3.64], [4.11, 2.28, 3.57], [3.49, 7.8, 2.18], [6.9, 0.35, 1.99], [9.02, 0.36, 7.62], [1.69, 3.86, 5.38], [10.15, 5.62, 6.46], [9.65, 0.88, 2.01], [0.1, 2.19, 8.33], [6.65, 5.59, 7.11], [6.0, 2.97, 8.21], [4.32, 5.12, 8.07], [6.81, 10.31, 4.4], [7.87, 3.52, 10.28], [3.32, 9.1, 4.76], [4.83, 0.56, 5.55], [6.33, 7.95, 1.28], [3.88, 2.93, 6.69], [2.55, 4.65, 10.08], [4.16, 7.66, 10.34], [8.72, 1.15, 10.35], [8.82, 3.69, 1.9], [5.06, 5.14, 0.49], [1.04, 1.61, 0.23], [8.74, 8.03, 6.91], [3.98, 10.44, 9.94], [1.98, 6.67, 5.73], [5.8, 7.88, 4.35], [9.22, 9.3, 1.3], [2.81, 10.39, 7.08], [0.11, 4.36, 10.87], [0.92, 8.44, 3.48], [1.63, 10.13, 1.08], [10.73, 5.98, 3.32], [8.76, 3.45, 7.36], [7.93, 5.44, 4.55], [9.27, 9.19, 9.56], [4.44, 5.02, 5.4]], "Ta": [[5.63, 4.04, 6.63], [4.77, 6.95, 1.06], [2.41, 8.55, 6.67]], "Y": [[5.26, 7.16, 8.36], [0.21, 0.07, 7.35], [10.41, 10.8, 0.04], [1.02, 6.1, 9.6], [3.88, 6.79, 4.26], [4.49, 0.84, 8.02], [10.64, 7.64, 1.9], [10.38, 7.49, 5.19], [2.82, 1.68, 5.22], [7.3, 6.91, 3.18], [4.55, 3.65, 9.91]], "Zr": [[2.33, 9.19, 10.2], [2.44, 9.5, 2.93], [8.57, 6.19, 7.62], [8.54, 10.24, 3.17], [10.59, 1.43, 3.85], [8.15, 3.66, 3.9], [1.41, 2.97, 9.71], [7.84, 9.73, 8.18], [4.53, 3.94, 2.41], [1.02, 4.47, 3.57], [6.08, 1.31, 3.99], [7.83, 2.02, 1.05], [8.04, 8.19, 10.8], [5.34, 9.38, 5.52], [9.16, 4.82, 0.12], [5.46, 10.8, 0.41], [7.95, 2.05, 8.63], [2.76, 4.97, 6.72], [10.67, 3.5, 6.71], [2.39, 1.37, 1.67]]}}, "density": {"method": "The volume that VASP's r²SCAN+rVV10 gave after the learned potential's quench.", "known_error": "It was 4% from the measured density (root mean square) in 45 oxide glasses and dense films.", "g_per_cm3": 5.58}, "thermal_conductivity": {"method": "Calculated by the harmonic theory of Allen and Feldman, in r²SCAN+rVV10 without spin, by our plane-wave PAW DFT code. That relaxed the cell's atoms again at its volume, to 0.003 eV/Å, and found its force constants by perturbation theory, at 500 eV and Γ. They were interpolated to 4×4×4 wavevectors, with the long-ranged forces of the Born charges. A mode's diffusivity sums its couplings to the others by the heat flux, and we gave that sum's delta function a Gaussian's standard deviation of 1.1 meV, which is four spacings of the lower half of the modes. The modes have Bose–Einstein statistics, and the structure is frozen at every temperature. Anharmonicity, the long free paths of sound waves, any electrons' heat and a film's interfaces are left out.", "known_error": "It usually reads low, and it failed its check on films. For about 55 bulk oxide glasses at room temperature, it gave a median 0.8 of the measured value, and 0.65 to 1.1 for eight in ten. About a quarter of those were measured as diffusivities, which we multiplied by our own heat capacities. For 19 oxide and nitride films the median was 0.8 too, but that range was 0.5 to 1.6, and it predicted the changes between one laboratory's films no better than assuming none. In–Zn and In–Ga–Zn oxides read 0.45 to 0.75, and no oxide of Hf or Zr could be checked. Other temperatures are nearly unchecked, and the cold values can be much lower still, as Si₃N₄'s was at 100 K.", "at_300_k_w_per_m_k": 0.938, "along_x_y_and_z_at_300_k_w_per_m_k": [0.933, 1.0, 0.879], "by_temperature_w_per_m_k": {"100 K": 0.475, "150 K": 0.659, "200 K": 0.787, "250 K": 0.876, "300 K": 0.938, "400 K": 1.01, "500 K": 1.06, "600 K": 1.08}}, "dielectric_response": {"method": "Perturbation theory in r²SCAN+rVV10 by our DFT code, on a shifted 2×2×2 mesh, with the ions' part from the harmonic modes at Γ. One soft mode can dominate that part in a cell.", "known_error": "These weren't themselves checked against measurements. In 356 oxide cells both constants were a median 2% above those of a method in VASP, whose static constant erred by about 25% against measured oxides. That one was 1.6 to 1.8 times too high for five of nine films with much La or Zr, and only 0.4 to 0.6 of the four highest measured constants, those of Nb₂O₅, SrTa₂O₆, LaLuO₃ and a bismuth borate.", "electronic_dielectric_constant": 4.32, "static_dielectric_constant": 20.0, "mean_born_charges_e": {"O": -2.51, "Ta": 5.71, "Y": 4.0, "Zr": 4.96}}, "notes_on_the_results": {"remarks": ["2 of the 6 melts showed Bragg peaks at first, and ended amorphous only when cooled again, faster."]}, "run_times": ["r²SCAN+rVV10 relaxation, perturbation theory with a field and Allen–Feldman sums in our DFT code (98 atoms): 531 s on 16 vCPUs (AMD EPYC)."]}